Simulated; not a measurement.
{"material": "amorphous In₆₀Zn₄₀ oxide", "nominal_atomic_percent": {"In": 26.09, "O": 56.52, "Zn": 17.39}, "how_its_cells_were_made": "The learned potential PET-MAD-S 1.6 cooled 6 melts of about 100 atoms (starting temperature 3200 to 3500 K) at 70 to 76 K/ps, with its pressure corrected to DFT's, to 45% of their starting temperature, and then to 300 K in a few ps. VASP, in r²SCAN+rVV10 without spin, then relaxed each glass's atoms and volume at 0 K. Springs kept the hot anions from pairing. So fast a quench leaves more disorder than a real glass has, and the composition may really crystallise or unmix.", "cell": "Number 5 of 6. One cell's values scatter about the glass's.", "atoms_in_the_cell": {"In": 26, "O": 57, "Zn": 18}, "structure": {"method": "A learned potential's quench, last relaxed in r²SCAN+rVV10 by our DFT code.", "cubic_cell_side_angstrom": 10.945, "positions_angstrom": {"In": [[2.14, 4.04, 5.8], [5.07, 10.03, 7.13], [9.95, 6.88, 9.67], [4.6, 6.37, 3.51], [2.26, 4.9, 8.97], [0.9, 10.86, 1.95], [10.43, 10.52, 10.0], [10.49, 3.4, 8.21], [4.87, 2.19, 7.78], [9.17, 9.56, 4.16], [1.27, 6.8, 3.13], [8.7, 2.01, 3.33], [4.94, 6.94, 9.47], [8.41, 0.95, 7.14], [0.92, 3.48, 2.99], [1.98, 0.32, 7.68], [4.81, 5.31, 6.73], [3.83, 1.72, 2.13], [1.98, 7.98, 8.42], [0.02, 1.03, 5.41], [7.46, 9.18, 9.45], [3.59, 10.47, 10.28], [7.36, 4.03, 9.3], [8.34, 6.54, 3.82], [10.25, 4.37, 0.52], [7.44, 6.95, 6.89]], "O": [[3.17, 6.59, 1.97], [6.37, 5.62, 8.31], [4.68, 0.52, 0.77], [3.1, 9.36, 7.4], [0.23, 1.56, 7.5], [7.56, 4.21, 0.44], [6.05, 2.45, 9.43], [1.12, 5.02, 1.58], [0.62, 9.71, 8.48], [3.4, 3.79, 7.49], [8.73, 5.55, 5.73], [3.03, 1.35, 9.23], [5.78, 6.65, 5.4], [7.12, 3.34, 3.69], [5.28, 8.33, 2.84], [2.74, 10.85, 2.95], [5.38, 10.56, 9.13], [8.49, 2.97, 7.81], [1.59, 2.37, 4.67], [3.74, 0.95, 6.66], [7.66, 0.2, 3.4], [3.39, 8.37, 10.17], [2.81, 7.75, 4.29], [7.04, 10.25, 0.32], [6.16, 8.32, 7.94], [1.56, 10.62, 5.63], [0.92, 8.48, 1.73], [4.49, 3.74, 2.05], [1.52, 10.83, 10.87], [1.1, 6.67, 9.83], [9.44, 4.85, 9.47], [7.88, 8.21, 5.14], [6.54, 7.53, 10.74], [9.47, 8.72, 10.55], [8.95, 7.78, 8.07], [9.92, 3.27, 2.28], [9.55, 10.39, 6.06], [4.66, 1.62, 4.02], [10.27, 7.4, 3.93], [3.47, 6.5, 7.9], [4.87, 9.89, 5.01], [0.68, 7.67, 6.64], [10.0, 0.46, 0.88], [6.73, 5.97, 2.63], [0.79, 3.49, 9.98], [6.0, 3.54, 6.38], [6.49, 0.63, 6.52], [9.19, 2.22, 5.36], [1.81, 2.12, 1.62], [9.47, 6.3, 0.86], [8.65, 10.85, 8.9], [8.36, 8.68, 2.36], [3.81, 5.26, 10.31], [3.9, 4.75, 4.78], [0.77, 4.79, 7.27], [10.44, 0.24, 3.5], [0.91, 5.12, 4.45]], "Zn": [[6.42, 8.76, 1.41], [7.92, 3.72, 5.88], [5.31, 3.34, 4.51], [6.12, 0.47, 4.58], [3.18, 4.84, 1.11], [2.19, 7.56, 0.51], [2.1, 8.76, 5.71], [3.68, 9.28, 3.35], [6.42, 3.99, 1.98], [7.51, 6.16, 0.76], [1.77, 1.92, 10.6], [3.06, 0.73, 4.83], [9.98, 8.1, 1.45], [6.16, 0.87, 10.47], [6.08, 8.51, 4.65], [10.24, 8.99, 7.17], [8.43, 10.61, 1.55], [10.73, 6.12, 5.83]]}}, "density": {"method": "The volume that VASP's r²SCAN+rVV10 gave after the learned potential's quench.", "known_error": "It was 4% from the measured density (root mean square) in 45 oxide glasses and dense films.", "g_per_cm3": 6.43}, "thermal_conductivity": {"method": "Calculated by the harmonic theory of Allen and Feldman, in r²SCAN+rVV10 without spin, by our plane-wave PAW DFT code. That relaxed the cell's atoms again at its volume, to 0.003 eV/Å, and found its force constants by perturbation theory, at 500 eV and Γ. They were interpolated to 4×4×4 wavevectors, with the long-ranged forces of the Born charges. A mode's diffusivity sums its couplings to the others by the heat flux, and we gave that sum's delta function a Gaussian's standard deviation of 0.93 meV, which is four spacings of the lower half of the modes. The modes have Bose–Einstein statistics, and the structure is frozen at every temperature. Anharmonicity, the long free paths of sound waves, any electrons' heat and a film's interfaces are left out.", "known_error": "It usually reads low, and it failed its check on films. For about 55 bulk oxide glasses at room temperature, it gave a median 0.8 of the measured value, and 0.65 to 1.1 for eight in ten. About a quarter of those were measured as diffusivities, which we multiplied by our own heat capacities. For 19 oxide and nitride films the median was 0.8 too, but that range was 0.5 to 1.6, and it predicted the changes between one laboratory's films no better than assuming none. In–Zn and In–Ga–Zn oxides read 0.45 to 0.75, and no oxide of Hf or Zr could be checked. Other temperatures are nearly unchecked, and the cold values can be much lower still, as Si₃N₄'s was at 100 K.", "at_300_k_w_per_m_k": 0.772, "along_x_y_and_z_at_300_k_w_per_m_k": [0.808, 0.709, 0.8], "by_temperature_w_per_m_k": {"100 K": 0.45, "150 K": 0.583, "200 K": 0.672, "250 K": 0.732, "300 K": 0.772, "400 K": 0.821, "500 K": 0.846, "600 K": 0.861}}, "dielectric_response": {"method": "Perturbation theory in r²SCAN+rVV10 by our DFT code, on a shifted 2×2×2 mesh, with the ions' part from the harmonic modes at Γ. One soft mode can dominate that part in a cell.", "known_error": "These weren't themselves checked against measurements. In 356 oxide cells both constants were a median 2% above those of a method in VASP, whose static constant erred by about 25% against measured oxides. That one was 1.6 to 1.8 times too high for five of nine films with much La or Zr, and only 0.4 to 0.6 of the four highest measured constants, those of Nb₂O₅, SrTa₂O₆, LaLuO₃ and a bismuth borate.", "electronic_dielectric_constant": 4.54, "static_dielectric_constant": 16.3, "mean_born_charges_e": {"In": 3.21, "O": -2.13, "Zn": 2.12}}, "run_times": ["r²SCAN+rVV10 relaxation, perturbation theory with a field and Allen–Feldman sums in our DFT code (101 atoms): 702 s on 16 vCPUs (AMD EPYC)."]}